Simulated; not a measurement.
{"formula": "C16H10Br12", "space_group": "P-1", "property": "band gap", "method": {"name": "HSE06, without phonons or spin–orbit coupling, but for the values that name the coupling", "program": "dft", "known_error": ""}, "notes": ["Coordinates of k are in the reciprocal axes of the conventional cell."], "values": {"band_gap_eV": 3.34, "gap_type": "direct", "valence_top_at": "zone-boundary point k = (0, 0.5, 0)", "conduction_bottom_at": "zone-boundary point k = (0, 0.5, 0)", "least_direct_gap_eV": 3.34, "band_gap_with_spin_orbit_eV": 3.33}, "structure": {"cell": {"a": 8.197, "b": 8.328, "c": 10.736, "alpha": 71.97, "beta": 70.88, "gamma": 69.23}, "sites": [["C", "2i", 0.0068, 0.4402, 0.0639], ["C", "2i", 0.0203, 0.4712, 0.8421], ["C", "2i", 0.0456, 0.28, 0.9026], ["C", "2i", 0.0612, 0.2572, 0.0468], ["C", "2i", 0.2925, 0, 0.4697], ["C", "2i", 0.3697, 0.7993, 0.5064], ["C", "2i", 0.4367, 0.0646, 0.4722], ["C", "2i", 0.4754, 0.2364, 0.4294], ["H", "2i", 0.0074, 0.8333, 0.8759], ["H", "2i", 0.1527, 0.1901, 0.8446], ["H", "2i", 0.2416, 0.0493, 0.3793], ["H", "2i", 0.2715, 0.7279, 0.5652], ["H", "2i", 0.3635, 0.3506, 0.4515], ["Br", "2i", 0.0042, 0.5704, 0.6638], ["Br", "2i", 0.0752, 0.083, 0.6148], ["Br", "2i", 0.1749, 0.7804, 0.0877], ["Br", "2i", 0.3174, 0.1554, 0.0524], ["Br", "2i", 0.4384, 0.7075, 0.7714], ["Br", "2i", 0.4728, 0.7148, 0.3361]], "relaxed_in": "r²SCAN+rVV10", "starting_structure": "a measured one from the Crystallography Open Database"}, "ground_state": {"method": "r²SCAN+rVV10", "program": "dft", "energy_above_hull_meV_per_atom": 183, "band_gap_eV": 2.63, "magnetic_order": "none"}, "notes_on_the_results": {"notes": ["The gap with spin–orbit coupling is HSE06's, less the 0.01 eV that the coupling takes from the gap in r²SCAN on this structure."]}, "run_times": {"this_property": ["HSE06 single point with band energies (38 atoms, 18 k-points, bands at 6 k-points): 38 s on 32 vCPUs (Intel Xeon).", "r²SCAN single point, 2 runs (38 atoms): 10 s (18 k-points) and 24 s (60 k-points) on 16 vCPUs (Intel Xeon).", "r²SCAN single point with band energies, 2 runs (38 atoms, 18 k-points): 10 s (bands at 38 k-points) and 36 s (bands at 94 k-points) on 16 vCPUs.", "r²SCAN+SOC single point with band energies (38 atoms, 18 k-points, with a search for the band edges over many further k-points): 49 s on 16 vCPUs (Intel Xeon).", "Together these used 55 vCPU-minutes.", "Of these, the runs added for a study of the band edges with spin–orbit coupling (methods run: r²SCAN, r²SCAN+SOC) used 34 vCPU-minutes.", "A calculation may also rest on runs that weren't added for it."]}}